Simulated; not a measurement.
{"formula": "CsNaAsCl6", "space_group": "P312", "property": "relaxed structure and formation energy", "method": {"name": "r²SCAN+rVV10", "program": "dft"}, "notes": ["A learned potential took the relaxation's first steps, and DFT finished it. No distortion of lower symmetry was looked for, except any that an order of spins or orbitals brings, so the crystal may be unstable against one.", "The hull is built from a list of measured and predicted phases of these elements, in the same method. Most of those were relaxed by a learned potential and then loosely by DFT, which in a few left the potential's cell as it was.", "The formation energy is relative to bcc Cs, bcc Na, grey As and Cl₂ molecules.", "Our list of phases has no other structure of this formula, so none was compared.", "Its gap is called direct or indirect in the zone of the magnetic cell, which is twice as large as the crystal's primitive cell and folds its bands.", "r²SCAN+rVV10 can choose the wrong magnetic order, or give one to a crystal that really has none."], "caution": "Some of these results are doubtful; see the notes after them.", "values": {"formation_energy_eV_per_atom": -1.371, "energy_above_hull_meV_per_atom": 105, "cohesive_energy_eV_per_atom": 2.8, "band_gap_eV": 0.47, "gap_is_direct": false, "least_direct_gap_eV": 0.5, "density_g_per_cm3": 2.49, "volume_Å3_per_atom": 32.84, "magnetic_order": "antiferromagnetic", "kind_of_order_is_decided_in_this_method": false, "net_moment_μB_per_formula_unit": 0.0, "dimensions_of_bonding": 3, "is_polar": false, "nearest_neighbours_Å": {"As–Cl": 2.39, "Na–Cl": 2.75, "Cs–Cl": 3.42}, "neighbours": {"Cs": "6 Cl at 3.42 Å [CsCl₆ octahedron, angles 78 to 108°]", "Na": "6 Cl at 2.75 Å [NaCl₆ octahedron, angles 74 to 97°]", "As": "6 Cl at 2.39 Å [AsCl₆ octahedron]", "Cl": "1 As at 2.39 Å, 1 Na at 2.75 Å and 1 Cs at 3.42 Å"}, "lowest_mixture_of_other_formulas": [{"formula": "CsAsCl6", "space_group": "C2/c", "share_of_atoms": 0.444, "formation_energy_eV_per_atom": -1.161, "structure_is_from": "OQMD"}, {"formula": "Cs3As2Cl9", "space_group": "P-3m1", "share_of_atoms": 0.259, "formation_energy_eV_per_atom": -1.607, "structure_is_from": "the Materials Project"}, {"formula": "NaCl", "space_group": "Fm-3m", "share_of_atoms": 0.222, "formation_energy_eV_per_atom": -2.147, "structure_is_from": "the Materials Project"}, {"formula": "AsCl3", "space_group": "P2_12_12_1", "share_of_atoms": 0.074, "formation_energy_eV_per_atom": -0.905, "structure_is_from": "the Materials Project"}], "energy_above_that_mixture_meV_per_atom": 105}, "structure": {"cell": {"a": 6.75, "c": 7.49}, "sites": [["Cs", "1a", 0, 0, 0], ["Na", "1d", "1/3", "2/3", 0.5], ["As", "1f", "2/3", "1/3", 0.5], ["Cl", "6l", 0.3853, 0.0405, 0.6856]], "relaxed_in": "r²SCAN+rVV10", "before_relaxation": {"source": "a calculated one from the Alexandria database", "space_group": "P312", "cell": {"a": 6.996, "c": 7.538}, "sites": [["Cs", "1a", 0, 0, 0], ["Na", "1d", "1/3", "2/3", 0.5], ["As", "1f", "2/3", "1/3", 0.5], ["Cl", "6l", 0.394, 0.0455, 0.686]]}}, "notes_on_the_results": {"notes": ["Through its 6 Cl, Na shares edges with 3 As. Through its 6 Cl, As shares edges with 3 Na. That count leaves out Cs.", "The magnetic order is undecided, since the lowest states are too close to rank with confidence.", "The gap depends on the order: in r²SCAN+rVV10 and on the same k-points, another state, with a net moment of 1.0 μB per formula unit, has a gap that is 0.19 eV narrower.", "In r²SCAN+rVV10, a gap as narrow as this crystal's is often half the real one, or less."], "on_the_method": {"known_error": "On compounds with a large volume per atom in our tests, it missed measured formation enthalpies by 0.06 eV per atom and volumes by 1.7% on average. Its competing phases and elements may have used any of our builds. Put on one zero, their energies agreed within 0.13 meV per atom in nine of ten, but about one magnetic run in fifty ended in another state."}}, "run_times": {"relaxation_and_ground_state": ["The learned potential PET-MAD, first guess at the structure, which DFT may not use (9 atoms): 13 s on 4 vCPUs (AMD EPYC).", "r²SCAN+rVV10 single point, 4 runs (9 atoms): from 10 s (4×4×4 k-mesh, light settings) to 44 s (150 k-points, spin-polarised) on 4 vCPUs (Intel Xeon), summing to 1.7 min.", "r²SCAN+rVV10 single point, 4 runs (18 atoms, spin-polarised): from 8 s (32 k-points, light settings) to 21 s (75 k-points) on 16 vCPUs (Intel Xeon), summing to 52 s.", "r²SCAN+rVV10 relaxation (9 atoms, 81 k-points, spin-polarised, 4 steps): 27 s on 16 vCPUs (Intel Xeon).", "r²SCAN+rVV10 single point with band energies, 2 runs (18 atoms, 75 k-points, bands at 37 k-points, spin-polarised): 38 s each on 16 vCPUs (Intel Xeon).", "Together these used 49 vCPU-minutes."]}}